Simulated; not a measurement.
{"formula": "Cu5Au2Zn5", "space_group": "C2/m", "property": "relaxed structure and formation energy", "method": {"name": "r²SCAN", "program": "dft", "known_error": "On alloys and other crystals with few anions or none in our tests, it missed measured formation enthalpies by 0.05 eV per atom and volumes by 1.5% on average. Its competing phases and elements may have used any of our builds. Put on one zero, their energies agreed within 0.13 meV per atom in nine of ten, but about one magnetic run in fifty ended in another state."}, "notes": ["The values with spin–orbit coupling rest on a further run, with no atom moved. All the others leave it out.", "The hull is built from a list of measured and predicted phases of these elements, in the same method. Most of those were relaxed by a learned potential and then loosely by DFT, which in a few left the potential's cell as it was.", "In our tests the cohesive energies of 22 transition metals missed by 0.4 eV per atom on average, and a compound carries its elements' errors in proportion.", "The states at the Fermi level are averaged over about 0.1 eV.", "A label such as Cu1 counts that element's sites, in the structure's order.", "The formation energy is relative to fcc Cu, fcc Au and hcp Zn.", "Our list of phases has no other structure of this formula, so none was compared."], "caution": "Some of these results are doubtful; see the notes after them.", "structure": {"cell": {"a": 11.691, "b": 3.582, "c": 8.62, "beta": 117.05}, "sites": [["Cu", "2a", 0, 0, 0], ["Cu", "4i", 0.1703, 0, 0.5021], ["Cu", "4i", 0.244, 0, 0.2566], ["Au", "4i", 0.0851, 0, 0.7551], ["Zn", "2d", 0, 0.5, 0.5], ["Zn", "4i", 0.3347, 0, 0.9869], ["Zn", "4i", 0.4066, 0, 0.74]], "relaxed_in": "r²SCAN", "before_relaxation": {"source": "a calculated one from the Alexandria database", "space_group": "C2/m", "cell": {"a": 12.754, "b": 3.131, "c": 9.794, "beta": 120.68}, "sites": [["Cu", "2a", 0, 0, 0], ["Cu", "4i", 0.1666, 0, 0.4905], ["Cu", "4i", 0.2604, 0, 0.2731], ["Au", "4i", 0.0801, 0, 0.7638], ["Zn", "2d", 0, 0.5, 0.5], ["Zn", "4i", 0.328, 0, 0.9717], ["Zn", "4i", 0.4012, 0, 0.748]]}}, "values": {"formation_energy_eV_per_atom": -0.128, "energy_above_hull_meV_per_atom": 12, "cohesive_energy_eV_per_atom": 2.93, "band_gap_eV": 0.0, "states_at_fermi_level_per_eV_per_atom": 0.26, "unenhanced_sommerfeld_coefficient_mJ_per_K2_per_mol_of_atoms": 0.61, "density_g_per_cm3": 10.73, "volume_Å3_per_atom": 13.39, "magnetic_order": "none", "formation_energy_with_spin_orbit_eV_per_atom": -0.135, "band_gap_with_spin_orbit_eV": 0.0, "states_at_fermi_level_with_spin_orbit_per_eV_per_atom": 0.26, "dimensions_of_bonding": 3, "is_polar": false, "nearest_neighbours_Å": {"Cu–Zn": 2.52, "Cu–Cu": 2.58, "Au–Zn": 2.65}, "neighbours": {"Cu1": "8 Zn (4 at 2.60 and 4 at 2.68 Å), 2 Cu at 2.70 Å and 2 Au at 2.71 Å [cuboctahedron]", "Cu2": "5 Cu (2 at 2.58, 2 at 2.60 and 1 at 2.62 Å), 5 Zn (2 at 2.58, 1 at 2.59 and 2 at 2.67 Å) and 2 Au at 2.78 and 2.79 Å [cuboctahedron]", "Cu3": "6 Zn at 2.52 to 2.96 Å, 4 Cu (2 at 2.58, 1 at 2.62 and 1 at 2.70 Å) and 2 Au at 2.72 Å [cuboctahedron]", "Au": "7 Zn at 2.65 to 2.71 Å and 5 Cu at 2.71 to 2.79 Å [cuboctahedron]", "Zn1": "4 Au at 2.65 Å, 6 Cu (4 at 2.67 and 2 at 2.77 Å) and 2 Zn at 2.74 Å [cuboctahedron]", "Zn2": "5 Cu (2 at 2.59, 2 at 2.60 and 1 at 2.96 Å), 4 Zn (1 at 2.62, 2 at 2.76 and 1 at 2.86 Å) and 3 Au (2 at 2.67 and 1 at 2.68 Å) [cuboctahedron]", "Zn3": "7 Cu at 2.52 to 2.68 Å, 3 Zn (1 at 2.62, 1 at 2.74 and 1 at 2.86 Å) and 2 Au at 2.71 Å [cuboctahedron]"}, "shortest_distances_of_other_pairs_Å": {"Au–Au": 3.58}, "lowest_mixture_of_other_formulas": [{"formula": "CuAuZn2", "space_group": "I-4m2", "share_of_atoms": 0.667, "formation_energy_eV_per_atom": -0.172, "structure_is_from": "Alexandria"}, {"formula": "Cu3Zn", "space_group": "Pm-3m", "share_of_atoms": 0.333, "formation_energy_eV_per_atom": -0.076, "structure_is_by_analogy": true}], "energy_above_that_mixture_meV_per_atom": 12}, "notes_on_the_results": {"notes": ["DFT reaches this structure both by itself and after a learned potential has taken the relaxation's first steps. No distortion of lower symmetry was looked for, except any that an order of spins or orbitals brings, so the crystal may be unstable against one.", "The crystal's relaxation moved far from the starting structure.", "The CuAuZn₂ in the mixture lies 15 meV per atom below a measured form, which is in space group Fm-3m (COD 1510118).", "No lower state came from starting with parallel spins."]}, "run_times": {"relaxation_and_ground_state": ["The learned potential PET-MAD, first guess at the structure, which DFT may not use (12 atoms): 12 s on 4 vCPUs (AMD EPYC).", "r²SCAN single point, 4 runs (12 atoms): from 11 s (225 k-points, light settings) to 19 s (216 k-points, light settings) on 4 vCPUs (AMD EPYC), summing to 68 s.", "r²SCAN single point, 6 runs (12 atoms): from 10 s (225 k-points, spin-polarised, light settings) to 15 s (576 k-points) on 16 vCPUs (AMD EPYC), summing to 77 s.", "r²SCAN relaxation, 5 runs (12 atoms): from 10 s (108 k-points, 5 steps) to 45 s (600 k-points, 6 steps) on 16 vCPUs (AMD EPYC), summing to 2.4 min.", "r²SCAN single point with band energies (12 atoms, 288 k-points, bands at 420 k-points): 30 s on 16 vCPUs (AMD EPYC).", "r²SCAN single point with density of states (12 atoms, 135 k-points, 1,080-point k-mesh for the density of states): 19 s on 16 vCPUs (AMD EPYC).", "r²SCAN+SOC single point with density of states (12 atoms, 135 k-points, 1,080-point k-mesh for the density of states): 70 s on 16 vCPUs (AMD EPYC).", "Together these used 95 vCPU-minutes."]}}